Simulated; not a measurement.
{"formula": "TiAuAl", "space_group": "P6_3/mmc", "property": "electric field gradients and quadrupole couplings", "method": {"name": "r²SCAN", "program": "dft", "known_error": "These runs use the DFT code's usual PAW data, as the ground state did."}, "notes": ["The gradients are for atoms at rest. Vzz is the tensor's principal value of largest size. A coupling is the size of eQVzz/h, for the isotope's tabulated quadrupole moment Q (Stone, IAEA, INDC(NDS)-0833, 2021).", "Spin–orbit coupling is left out, which can move the gradients at and beside Au. In our tests it moved some heavy elements' by next to nothing, and Bi's in Bi₂Se₃ by over half.", "The gradients are those of the magnetic state, whose order, uneven filling of the orbitals or slight distortion can give a site a gradient or an asymmetry that the structure's symmetry forbids. Where it makes a site's atoms differ, the largest is given. An NQR line leaves out the hyperfine field of that order, which would split it.", "The remaining notes are on the crystal's structure and ground state.", "r²SCAN can give a metal moments that are too large, or that the real one lacks, and can choose the wrong order."], "caution": "Some of these results are doubtful; see the notes after them.", "structure": {"cell": {"a": 4.406, "c": 5.844}, "sites": [["Ti", "2a", 0, 0, 0], ["Au", "2c", "1/3", "2/3", 0.25], ["Al", "2d", "1/3", "2/3", 0.75]], "relaxed_in": "r²SCAN", "starting_structure": "a calculated one from the Materials Project"}, "values": {"sites": {"Ti": {"Vzz_1e21_V_per_m2": -5.55, "asymmetry": 0.13, "isotope": "49Ti", "quadrupole_coupling_size_MHz": 33.2, "highest_NQR_line_MHz": 7.09}, "Au": {"Vzz_1e21_V_per_m2": 15.6, "asymmetry": 0.01, "Vzz_axis": "along c", "isotope": "197Au", "quadrupole_coupling_size_MHz": 207, "highest_NQR_line_MHz": 103}, "Al": {"Vzz_1e21_V_per_m2": 3.46, "asymmetry": 0.02, "isotope": "27Al", "quadrupole_coupling_size_MHz": 12.3, "highest_NQR_line_MHz": 3.68}}}, "ground_state": {"method": "r²SCAN", "program": "dft", "energy_above_hull_meV_per_atom": 0, "magnetic_order": "antiferromagnetic"}, "notes_on_the_results": {"notes": ["By Löwdin's projections in the DFT code, Au's d orbitals hold 9.52 electrons, and dxy + dx²−y² − (dxz + dyz)/2 − dz² is −0.05, with z along the axis of Vzz. These counts move charge from anions to cations, so they compare only between sites with like neighbours, and to about 0.03 electron. A positive imbalance makes Vzz more positive, but uneven p orbitals, which aren't counted, often outweigh it.", "The gradient at Au is less sure than the known error says. Those of linear gold(I) were 11 to 38% too small, and those of square-planar gold(III) up to 1.9 mm/s off, most of all where the measured one is near zero.", "At Ti and Al, a coarser mesh of k-points may change the gradient by up to a quarter, or by 0.04 × 10²¹ V/m² where it is small.", "The remaining notes are on the crystal's structure and ground state.", "A non-collinear magnetic order, of which none was calculated, is likely to be lower.", "In its magnetic order, a distortion strains the crystal by up to 0.2%, which is averaged out in the structure that is given."]}, "run_times": {"this_property": ["r²SCAN single point with electric field gradients (12 atoms, 960 k-points, spin-polarised): 57 s on 16 vCPUs (Intel Xeon).", "r²SCAN single point with electric field gradients on a coarser k-mesh as a check (12 atoms, 480 k-points, spin-polarised): 80 s on 4 vCPUs (Intel Xeon).", "r²SCAN single point (12 atoms, 648 k-points, spin-polarised): 31 s on 16 vCPUs (AMD EPYC).", "Together these used 29 vCPU-minutes."]}}